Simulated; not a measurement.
{"formula": "Ag2TeSeS2", "space_group": "Cc", "property": "band gap", "method": {"name": "HSE06, without phonons or spin–orbit coupling, but for the values that name the coupling", "program": "dft", "known_error": "In our tests on 80 compounds of Cu or Ag, HSE06 missed the measured gap by 0.35 eV on average, and was usually too narrow."}, "notes": ["The change that spin–orbit coupling makes to the gap is from HSE06 made self-consistent with it."], "structure": {"cell": {"a": 6.891, "b": 11.704, "c": 7.999, "beta": 114.38}, "sites": [["Ag", "4a", 0, 0.0233, 0], ["Ag", "4a", 0.0438, 0.3038, 0.5671], ["Te", "4a", 0.0245, 0.355, 0.0445], ["Se", "4a", 0.4741, 0.3, 0.7472], ["S", "4a", 0.4052, 0.3791, 0.1931], ["S", "4a", 0.4151, 0.0168, 0.159]], "relaxed_in": "r²SCAN", "starting_structure": "a calculated one from the Open Quantum Materials Database"}, "values": {"band_gap_eV": 1.87, "gap_type": "direct", "valence_top_at": "Γ", "conduction_bottom_at": "Γ", "least_direct_gap_eV": 1.87, "band_gap_with_spin_orbit_eV": 1.83, "least_direct_gap_with_spin_orbit_eV": 1.83}, "ground_state": {"method": "r²SCAN", "program": "dft", "energy_above_hull_meV_per_atom": 1, "band_gap_eV": 1.26, "band_gap_with_spin_orbit_eV": 1.22, "magnetic_order": "none"}, "run_times": {"this_property": ["HSE06 single point with band energies (12 atoms, 63 k-points, bands at 9 k-points): 53 s on 16 vCPUs (AMD EPYC).", "HSE06 single point (12 atoms, 18 k-points): 15 s on 16 vCPUs (AMD EPYC).", "HSE06+SOC single point (12 atoms, 18 k-points): 86 s on 16 vCPUs (AMD EPYC).", "Together these used 41 vCPU-minutes."]}}